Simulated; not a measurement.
{"property": "capture of carriers at a defect's level", "host": "bixbyite Y₂O₃", "formula": "Y2O3", "space_group": "Ia-3", "defect": "an interstitial H", "symbol": "H_i", "level": "(0/-1)", "method": "Every value is calculated by DFT, and not measured, in our plane-wave PAW DFT code. Each is under its method's name: the screened hybrid HSE06; DD-r²SCAN, which is r²SCAN with a share of 1/ε∞ = 0.267 of unscreened exact exchange; the middle-range hybrid HISS; or plain r²SCAN, whose gap is too narrow. The cell has 160 sites, on r²SCAN's lattice, with one mean-value k-point and smooth cutoffs centred on 510 eV (HSE06 and HISS) and 540 eV (DD-r²SCAN and r²SCAN). Each charge's start came from a search of many sites, shapes and spins in r²SCAN and HSE06, on an earlier build. HSE06 relaxed those starts. To find two states that a downhill path joins, one charge's structure is then given the other charge and relaxed. Each method relaxed both states at those spins, and followed each along the line through the minima, with closed shells kept unpolarised. Lower electronic states were searched for at both minima's structures, and not at the other points. The points take a looser SCF tolerance than the default, which moved a test's energy by under 0.2 meV. Where the carrier leaves its orbital on the defect, the difference of the two curves is extended as a straight line. Levels have Kumagai and Oba's correction (Phys. Rev. B 89, 195205), and count from that method's own band edges. The ions beyond the cell are added, as a second vibration that a point charge displaces, to the relaxation energies, Huang–Rhys factors, light, barriers and cross-sections. Cross-sections follow Alkauskas, Yan and Van de Walle (Phys. Rev. B 90, 075202), on each method's anharmonic curves. All take HSE06's electron–phonon coupling with the bands within 26 meV of the edge, uncorrected for the cell's charge, and a point charge's Sommerfeld factor at HSE06's harmonic mean mass. That analysis is by our own code. There is no spin–orbit coupling, dispersion term, vibrational entropy or narrowing of the gap by vibrations.", "lab_check": {"result": "This kind missed most of the marks that were set before it was compared with measurements. Only its levels passed. The figures are HSE06's, mostly for Si, Ge and GaN, and no gate oxide or silicon nitride was checked.", "levels": "Passed in HSE06 and DD-r²SCAN, and missed in the other two. 55 of 57 were found, and missed by 0.13 eV on average (10% of the gap), and by up to 0.67. DD-r²SCAN's missed by 0.13, HISS's by 0.18 and r²SCAN's by 0.28. Differences within a host missed by 0.14 eV, which is 90% of their mean size, though those over 0.2 eV had the right sign in 93% of pairs. The only three in oxides (Ga₂O₃ and ZnO) were all about 0.4 eV too shallow (34 to 71% of their depth). HSE06's gaps of GaN and AlN are 8% too narrow, and the other hybrids' 5 to 16% too wide. Oxides' gaps may be further off.", "relaxation_energies": "Missed. 20 were too large by 0.17 eV on average (53% of the measured mean), as an offset and not a factor, and the other hybrids' were larger still. In GaN about 0.07 eV of that comes from how the measured ones are defined. Changes within a host were good to 28%, and those over 0.1 eV had the right sign in 96% of pairs. Ten phonon energies were 37% too low, largely as they leave out the ions beyond the cell.", "light": "Missed. All 16 energies were too low, by 0.45 eV on average (17%; DD-r²SCAN's missed by 12% and HISS's by 11%) and by up to 1.3 in ZnO, though changes over 0.2 eV within a host all had the right sign. Ten widths in GaN were within 11% on average, but their order was unreliable.", "cross_sections": "Missed badly. 30 of 44 got a value. The 16 that release under three times their relaxation energy were off by a median factor of 10, and by up to 10⁵. The other 14 were off by a median factor of about 6,000, and by up to 10¹⁰ or more, nearly all too low, as were all 7 at attractive centres.", "barriers": "Missed. The cross-sections' own had a value for only 11, which missed by 0.02 eV on average, or as much as their size. Of the 16 classical barriers on the curves, 8 were under 0.1 eV, and the rest were 0.12 to 2.3 eV. So a high barrier or a small cross-section here doesn't show that the real capture is slow."}, "known_error": "A random sample, of 69 levels of 25 defects, was repeated in HSE06 in a cell about twice as large, at one k-point. In gaps over 2 eV the levels moved by 0.3% of the gap on average, the relaxation energies by 1.5% of their mean and the barriers by 5% of theirs. In narrower gaps those were 1.3%, 7% and 27%, the last mostly in a few cases. Cross-sections typically moved under twofold, but at worst by over 10⁵ (in Ge). By the later, fuller set of those repeats, about one in nine distances between the minima, and one in seven Huang–Rhys factors, moved by 10% or more. Searching 26 crossings in all coordinates changed their barriers by about 20% of their mean, and lowered 5 by over 0.1 eV. In a small cell, VASP's HSE06 repeated 172 sums of the two relaxation energies to 0.3% of their mean in the wider gaps, and to 0.5% in the narrower. In one more it ended in another electronic state, and was 55% higher. A barrier that rests on an extended curve is rough. Searching 61 defects again, with three times the random moves, found a lower state at 7 of their 183 stable charges (4%).", "definitions": "Q is the mass-weighted distance along the straight line from the higher charge's minimum (x = 0) to the lower's (x = 1). A charge's relaxation energy is its energy at the other's structure above its own minimum. Its phonon energy is from the cell's curvature along Q about that minimum, and its Huang–Rhys factor counts the phonons in its relaxation. A barrier on the curves is the least classical energy at which the two states meet, with the carrier at its band's edge. Tunnelling or a crossing off the line can make a real activation energy far lower, and a repulsive centre's field adds to it. Marcus's is (released − λ)²/4λ, for the mean relaxation energy λ, where the two are within twofold. A capture is inverted if it releases more than the final charge's relaxation energy. Light's energies are vertical ones, between the level and that band's edge. They're given where they lie in the gap and both charges keep the carrier on the defect, and don't show that it glows. A width is at half height, for a Gaussian. It takes one vibration along the line for all those in the cell, and so is narrower than they would give wherever soft and stiff ones both take part. A cross-section is for direct capture by many phonons alone, into one final structure, and is the coefficient over √(3kT/m), with the density-of-states mass. It leaves out capture through excited or hydrogen-like states, other vibrations, Auger capture and light, so a real one can be far larger. The carrier is taken to be in its band, though many oxides trap holes by themselves. A host's atom between the sites, with an empty site beside it, has sometimes just swung aside by about 1 Å, with its bonds whole. A small v is a vacancy.", "notes_with_values_in_HSE06_unless_they_name_another_method": ["In this host HSE06 traps a hole with no defect, about 0.13 eV from its band's edge. So a defect binds one only by as much as its level is deeper than that."], "band_gap_eV": {"HSE06": 5.66, "DD-r²SCAN": 6.82, "HISS": 6.42, "r²SCAN": 4.67}, "level_above_valence_band_eV": {"HSE06": 1.79, "DD-r²SCAN": 2.5, "HISS": 2.31, "r²SCAN": 1.19}, "distance_between_the_minima_u½Å": {"HSE06": 2.99, "DD-r²SCAN": 3.09, "HISS": 3.14, "r²SCAN": 2.81}, "longest_move_of_an_atom_Å": {"HSE06": 0.16, "DD-r²SCAN": 0.17, "HISS": 0.18, "r²SCAN": 0.15}, "part_of_each_relaxation_energy_from_ions_beyond_the_cell_eV": 0.29, "states": [{"charge": 0, "net_spin_μB": 1, "structure_in_HSE06": "One H lies between the sites, with 4 Y at 2.44 to 2.47 Å and 6 O at 2.44 to 2.51 Å.", "relaxation_is_a_rough_one_from_an_extended_curve_in": "r²SCAN", "relaxation_energy_eV": {"HSE06": 1.25, "DD-r²SCAN": 1.41, "HISS": 1.49, "r²SCAN": 1.05}, "phonon_energy_meV": {"HSE06": 31, "DD-r²SCAN": 32, "HISS": 33, "r²SCAN": 30}, "Huang_Rhys_factor": {"HSE06": 35.0, "DD-r²SCAN": 39.0, "HISS": 41.0, "r²SCAN": 30.0}}, {"charge": -1, "net_spin_μB": 0, "structure_in_HSE06": "One H lies between the sites, with 4 Y at 2.31 to 2.32 Å and 6 O at 2.54 to 2.60 Å.", "relaxation_energy_eV": {"HSE06": 1.49, "DD-r²SCAN": 1.62, "HISS": 1.68, "r²SCAN": 1.34}, "phonon_energy_meV": {"HSE06": 34, "DD-r²SCAN": 35, "HISS": 35, "r²SCAN": 34}, "Huang_Rhys_factor": {"HSE06": 39.0, "DD-r²SCAN": 42.0, "HISS": 44.0, "r²SCAN": 35.0}}], "electron_capture": {"reaction": "H_i(0) + e⁻ → H_i(-1)", "centre": "neutral", "energy_released_eV": {"HSE06": 3.87, "DD-r²SCAN": 4.32, "HISS": 4.11, "r²SCAN": 3.49}, "Marcus's_barrier_eV": {"HSE06": 1.13, "DD-r²SCAN": 1.3, "HISS": 1.01, "r²SCAN": 1.1}, "emitted_light_eV": {"HSE06": 2.37, "DD-r²SCAN": 2.7, "HISS": 2.43, "r²SCAN": 2.14}, "its_width_at_0_K_eV": {"HSE06": 0.59, "DD-r²SCAN": 0.61, "HISS": 0.62, "r²SCAN": 0.57}, "absorbed_light_that_frees_the_carrier_eV": {"HSE06": 5.12, "DD-r²SCAN": 5.73, "HISS": 5.6}, "direct_multiphonon_cross_section_at_300_K_cm²": {"HSE06": 4.4e-24, "DD-r²SCAN": "under 1e-24", "HISS": 6.6e-24, "r²SCAN": 9.1e-23}, "in_HSE06": {"coupling_eV_per_u½Å": 0.029, "coupling_taken_at": "H_i(-1)", "Sommerfeld_factor_at_300_K": 1.0, "coefficient_at_300_K_cm³_per_s": 7.1e-17, "cross_section_cm²": {"150 K": "under 1e-24", "450 K": 3.2e-22}, "its_activation_energy_near_300_K_eV": 0.25}}, "hole_capture": {"reaction": "H_i(-1) + h⁺ → H_i(0)", "centre": "attractive", "energy_released_eV": {"HSE06": 1.79, "DD-r²SCAN": 2.5, "HISS": 2.31, "r²SCAN": 1.19}, "barrier_rests_on_an_extended_curve_in": "HSE06, DD-r²SCAN and r²SCAN", "barrier_on_the_curves_eV": {"HSE06": 0.08, "r²SCAN": 0.01}, "Marcus's_barrier_eV": {"HSE06": 0.03, "DD-r²SCAN": 0.16, "HISS": 0.08, "r²SCAN": 0.0}, "emitted_light_eV": {"HSE06": 0.54, "DD-r²SCAN": 1.08, "HISS": 0.82}, "its_width_at_0_K_eV": {"DD-r²SCAN": 0.53, "HISS": 0.54}, "absorbed_light_that_frees_the_carrier_eV": {"HSE06": 3.29, "DD-r²SCAN": 4.11, "HISS": 3.99, "r²SCAN": 2.53}, "doubts_on_the_cross_section": "A value over 1.5e-14 cm² passes what s-wave scattering allows at 300 K, so it only shows that the capture is very fast.", "direct_multiphonon_cross_section_at_300_K_cm²": {"HSE06": 1.5e-14, "DD-r²SCAN": 7.9e-17, "HISS": 2.1e-15, "r²SCAN": 8.7e-14}, "its_range_among_the_hybrids_in_decades": 2.3, "in_HSE06": {"coupling_eV_per_u½Å": 0.01, "coupling_taken_at": "H_i(0)", "Sommerfeld_factor_at_300_K": 20.0, "coefficient_at_300_K_cm³_per_s": 1.1e-07, "cross_section_cm²": {"150 K": 1.9e-14, "450 K": 1.5e-14}, "its_activation_energy_near_300_K_eV": 0.0}}, "agreement_between_methods": {"the_level_lies": {"in the gap's lower half": "HSE06, DD-r²SCAN, HISS and r²SCAN"}, "the_lower_barrier_on_the_curves_is": {"the hole's": "HSE06, DD-r²SCAN, HISS and r²SCAN"}, "the_electron's_capture_is": {"inverted": "HSE06, DD-r²SCAN, HISS and r²SCAN"}, "the_hole's_capture_is": {"inverted": "HSE06, DD-r²SCAN, HISS and r²SCAN"}, "range_of_λ_among_the_hybrids_as_percent_of_its_mean": 14}, "atoms_in_HSE06": {"orbital_that_takes_the_carrier": "By Löwdin's projections at x = 0.5 and one k-point, which can make like atoms differ, it has 39% on H1 (mostly s), 7% on O2 (mostly p), 7% on O1 (mostly p) and 7% on O3 (mostly p), and 1% on the half of the atoms that is furthest from the defect.", "bonds_and_near_distances_that_change_most_Å_from_0_to_-1": ["Y4–H1 2.471 → 2.319", "Y3–H1 2.442 → 2.306", "Y2–H1 2.442 → 2.306", "Y1–H1 2.441 → 2.306", "Y1–O7 2.277 → 2.390", "Y3–O8 2.277 → 2.390"], "columns": "atom | place at x = 0, in Å from the defect's middle | move to x = 1, in Å | moments at x = 0 and 1, in μB | Bader charges likewise", "nearest_atoms": ["H1 | 0.00 0.00 0.00 | -0.01 0.01 -0.01 | 0.42 0.00 | -0.15 -0.67", "O1 | 0.41 2.40 0.06 | 0.04 0.10 -0.01 | 0.07 0.00 | -1.46 -1.48", "O2 | -2.40 -0.06 0.41 | -0.10 0.01 0.04 | 0.07 0.00 | -1.46 -1.48", "O3 | 0.06 -0.41 -2.40 | -0.01 -0.04 -0.10 | 0.07 0.00 | -1.46 -1.48", "Y1 | -1.21 1.56 1.43 | 0.07 -0.07 -0.09 | 0.04 0.00 | 2.23 2.22", "Y2 | 1.43 1.21 -1.56 | -0.09 -0.07 0.07 | 0.04 0.00 | 2.23 2.22", "Y3 | -1.56 -1.43 -1.21 | 0.07 0.09 0.07 | 0.04 0.00 | 2.23 2.23", "Y4 | 1.43 -1.43 1.43 | -0.10 0.10 -0.10 | 0.04 0.00 | 2.24 2.23", "O4 | -0.06 -0.05 2.51 | -0.01 0.01 0.08 | 0.05 0.00 | -1.47 -1.48", "O5 | 2.51 0.06 0.05 | 0.08 0.01 -0.01 | 0.05 0.00 | -1.47 -1.48", "O6 | 0.05 -2.51 -0.06 | -0.01 -0.08 -0.01 | 0.05 0.00 | -1.47 -1.48", "O7 | -2.82 2.38 2.82 | 0.01 -0.01 -0.01 | 0.00 0.00 | -1.49 -1.49", "O8 | -2.38 -2.82 -2.82 | 0.01 0.01 0.01 | 0.00 0.00 | -1.49 -1.49"]}, "curves_in_HSE06": {"columns": "x | Q in u½Å | the cell's energy in eV above its own minimum, of H_i(0) | of H_i(-1). Brackets mark a point that the curve leaves out, as one charge's electrons are changing their state there or before it, and a dash one that wasn't obtained.", "points": ["-1.55 | -4.65 | 2.603 | 7.033", "-1.15 | -3.43 | 1.403 | 5.201", "-0.76 | -2.26 | 0.604 | 3.575", "-0.37 | -1.11 | 0.144 | 2.223", "0.00 | 0.00 | 0.000 | 1.201", "0.25 | 0.75 | 0.064 | 0.683", "0.50 | 1.50 | 0.251 | 0.307", "0.75 | 2.24 | 0.555 | 0.077", "1.00 | 2.99 | 0.962 | 0.000", "1.34 | 4.00 | (1.609) | 0.144", "1.69 | 5.04 | (2.213) | 0.605", "2.04 | 6.10 | – | 1.406", "2.40 | 7.19 | – | 2.607"]}, "host_crystal": {"primitive_cell_Å": ["5.3045 5.3045 5.3045", "5.3045 -5.3045 -5.3045", "-5.3045 5.3045 -5.3045"], "supercell_matrix": [[-1, 1, 0], [0, -1, 1], [1, 2, 1]], "nearest_image_Å": 15, "means_over_directions_in_r²SCAN": {"optical_permittivity": 3.75, "static_permittivity": 12.8, "mean_longitudinal_optical_phonon_meV": 74}, "masses_of_one_band_and_valley_in_HSE06": {"electron": {"density_of_states": 0.52, "harmonic_mean": 0.52}, "hole": {"density_of_states": 2.9, "harmonic_mean": 2.5}}}, "notes_on_the_results": {"notes_with_values_in_HSE06_unless_they_name_another_method": ["This H_i(0) lies 0.09 eV above the lowest that was found at that charge, and so is metastable. The level between the two charges' lowest states is at 1.88 eV from the valence band's edge.", "H_i(0) is never the lowest charge (a negative U), by at least 1.61 eV: +1 and -1 are equal at 3.49 eV from the valence band's edge."]}, "run_times": ["HSE06 relaxation and search for lower electronic states in our DFT code, 3 runs (161 atoms): 25 to 28 s each on one H100.", "HSE06 in our DFT code: both charges' relaxations, the points of both curves, and the searches for lower electronic states (161 atoms): 201 s on one H100.", "HSE06 relaxation of the perfect supercell, and band edges in the primitive cell, in our DFT code (160 atoms): 20 s on one H200.", "HSE06 electron–phonon couplings with the band edges in our DFT code (161 atoms): 302 s on one H100.", "DD-r²SCAN in our DFT code: both charges' relaxations, the points of both curves, and the searches for lower electronic states (161 atoms): 268 s on one H100.", "DD-r²SCAN relaxation of the perfect supercell, and band edges in the primitive cell, in our DFT code (160 atoms): 20 s on one H200.", "HISS in our DFT code: both charges' relaxations, the points of both curves, and the searches for lower electronic states (161 atoms): 239 s on one H100.", "HISS relaxation of the perfect supercell, and band edges in the primitive cell, in our DFT code (160 atoms): 37 s on one H200.", "r²SCAN in our DFT code: both charges' relaxations, the points of both curves, and the searches for lower electronic states (161 atoms): 961 s on 32 vCPUs (AMD EPYC 9755).", "r²SCAN relaxation of the perfect supercell, and band edges in the primitive cell, in our DFT code (160 atoms): 18 s on 32 vCPUs (AMD EPYC)."]}